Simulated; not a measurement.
{"formula": "HoAl3C3", "space_group": "P6_3/mmc", "property": "refractive index and optical absorption", "method": {"name": "r²SCAN by independent particles, moved to HSE06's gap, without excitons, local fields, phonons or spin–orbit coupling", "program": "our DFT code"}, "notes": ["The 4f electrons of Ho are held in the core, so every transition from or to them is missing, and the real crystal can absorb light below these onsets.", "The onsets share the error of HSE06's gap. In our tests on six semiconductors with 4f electrons in the core, HSE06's gap was narrower than the measured one, mostly an edge of absorption, by 0.35 eV on average and by up to 0.6.", "The remaining notes are on the crystal's structure and ground state.", "Ho is calculated as trivalent, with its 4f electrons held in the core, so their moment and levels are left out. Its PAW file is pslibrary's, regenerated with an added f projector that was set by agreement with VASP."], "caution": "The crystal's structure or ground state is in some doubt; see the notes after the results.", "values": {"refractive_index_at_long_wavelengths": 3.04, "electronic_permittivity": 9.26, "refractive_index_at_589_nm": 3.69, "refractive_index_at_589_nm_by_polarisation": {"across c": 3.49, "along c": 4.05}, "birefringence_at_long_wavelengths": 0.128, "birefringence_at_589_nm": 0.563, "abbe_number": null, "onset_of_direct_absorption_at_1_per_μm_eV": 1.73, "onset_above_band_gap_eV": 1.18, "onset_of_direct_absorption_at_10_per_μm_eV": 2.07, "direct_absorption_at_589_nm_per_μm": 13, "efficiency_of_an_ideal_solar_cell_0.5_μm_thick_by_direct_absorption_percent": 5.3}, "structure": {"cell": {"a": 3.412, "c": 17.218}, "sites": [["Ho", "2a", 0, 0, 0], ["Al", "2c", "1/3", "2/3", 0.25], ["Al", "4f", "1/3", "2/3", 0.6337], ["C", "2d", "1/3", "2/3", 0.75], ["C", "4f", "1/3", "2/3", 0.0926]], "relaxed_in": "r²SCAN", "starting_structure": "a calculated one from the Materials Project"}, "ground_state": {"method": "r²SCAN", "program": "our DFT code", "energy_above_hull_meV_per_atom": 0, "magnetic_order_without_4f_moments": "none"}, "notes_on_the_results": {"notes": ["Every transition is moved up by 0.46 eV, which makes the least direct gap 1.67 eV, as in HSE06. The band gap in HSE06 is 0.55 eV, and without phonons nothing is absorbed between the two.", "The transition across r²SCAN's least direct gap, at M, is weak: its Kane energy 2|p|²/m is 0.30 eV, as a mean over polarisations (0.44 across c and 0.00 along c). The first transition at that point whose mean Kane energy is 1 eV or more lies 0.07 eV higher.", "Some polarisation reaches 1 per μm at 1.72 eV, and at 2.01 eV all of them do, a spread of 0.29 eV. By axis, it is first reached at 1.72 eV across c and 2.01 eV along c.", "Up to 9 eV, the mean ε₂, smoothed, has peaks of 7.0 at 3.2 eV, 7.9 at 4.7 eV and 13 at 7.2 eV.", "Light of 589 nm lies above the direct gap, so the index there is the real part of a complex one, which we haven't tested and which can change fast with the wavelength. The mean index doesn't rise from 656 nm to 486, where it is 3.60 and 3.47, so it has no Abbe number.", "Sunlight (AM1.5G) offers 64.6 mA/cm² above the band gap of 0.55 eV, of which a film 500 nm thick on a mirror, with no reflection at its front, absorbs 21.9 by direct transitions. With only the radiative loss of a perfect absorber with that gap, a film's efficiency would be 5.3%. With so indirect a gap a real film also absorbs with a phonon's help, as silicon does, and could be far more efficient.", "The remaining notes are on the crystal's structure and ground state.", "In r²SCAN, a gap as narrow as this crystal's is often half the real one, or less."], "on_the_method": {"known_error": "We have no test with 4f electrons held in the core, and in our tests on 54 other crystals with direct gaps over 1.2 eV, it missed the refractive index measured below the gap by 3% on average."}}, "run_times": {"this_property": ["Our DFT code, HSE06 single point (14 atoms, 128 k-points): 29 s on 16 vCPUs (AMD EPYC).", "Our DFT code, r²SCAN single point with independent-particle optics, 2 runs (14 atoms, 200 k-points): 9 s (1 k-point for the optics, 29 empty bands) and 2.6 min (50 empty bands) on 4 vCPUs (AMD EPYC).", "Together these used 19 vCPU-minutes."]}}